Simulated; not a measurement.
{"formula": "Ti4C2SbAs", "space_group": "P-6m2", "property": "Mössbauer parameters", "of": {"nucleus": "121Sb"}, "method": {"name": "r²SCAN", "program": "dft", "known_error": "In our tests its isomer shifts missed 16 measured ones by 0.5 mm/s on average, and its quadrupole couplings missed 83 measured ones of various elements, three of them Sb's, by 10% in the median."}, "notes": ["The parameters are for atoms at rest. Velocities are for the γ ray of 37.13 keV. The coupling is eQVzz, for the ground level's tabulated quadrupole moment Q of −543 mb (Stone, IAEA, INDC(NDS)-0833, 2021).", "The isomer shift is against InSb, from the density at the nucleus by a straight line that is fitted to the measured shifts of 16 sites. In our tests that line put InSb itself at +0.47 mm/s, and not at zero. How well it ranks similar crystals hasn't been tested.", "Spin–orbit coupling is left out, which can move the gradients at and beside Sb. In our tests it moved some heavy elements' by next to nothing, and Bi's in Bi₂Se₃ by over half."], "structure": {"cell": {"a": 3.219, "c": 12.547}, "sites": [["Ti", "2g", 0, 0, 0.3541], ["Ti", "2h", "1/3", "2/3", 0.1768], ["C", "2i", "2/3", "1/3", 0.2635], ["Sb", "1a", 0, 0, 0], ["As", "1d", "1/3", "2/3", 0.5]], "relaxed_in": "r²SCAN", "starting_structure": "a calculated one from the Open Quantum Materials Database"}, "values": {"sites": {"Sb": {"isomer_shift_mm_per_s": -0.15, "quadrupole_coupling_mm_per_s": 12.3, "Vzz_1e21_V_per_m2": -28.1, "asymmetry": 0, "Vzz_axis": "along c"}}}, "ground_state": {"method": "r²SCAN", "program": "dft", "energy_above_hull_meV_per_atom": 22, "magnetic_order": "none"}, "notes_on_the_results": {"notes": ["By Löwdin's projections, Sb's valence shell holds 1.64 s and 3.59 p electrons, of which the p orbital along the axis of Vzz holds 1.40 electrons, and the two across it 1.09 each on average. These counts move charge from anions to cations, so they compare only between sites with like neighbours, and to about 0.03 electron. In our tests such counts followed large changes of a gradient, but not always those of about 10%. In a few test crystals an s electron was worth about −19 mm/s of shift, and a p electron +1."]}, "run_times": {"this_property": ["r²SCAN single point with electric field gradients (8 atoms, 4,375 k-points): 15 s on 16 vCPUs (AMD EPYC).", "r²SCAN single point with electric field gradients (8 atoms, 2,000 k-points): 38 s on 4 vCPUs (AMD EPYC).", "r²SCAN single point (8 atoms, 900 k-points): 25 s on 4 vCPUs (AMD EPYC).", "Together these used 8.2 vCPU-minutes."]}}